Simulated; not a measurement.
{"formula": "ZnTiN2", "space_group": "I-42d", "property": "Seebeck coefficient against doping and temperature", "of": {"carriers": "electrons"}, "method": {"name": "Boltzmann equation at a constant relaxation time, on HSE06's bands with spin–orbit coupling, as our own script fitted them to its levels and r²SCAN's", "program": "The DFT code and BoltzTraP2 26.3.1"}, "notes": ["BoltzTraP2 interpolated the bands from 144 k-points that symmetry leaves distinct, and misses further points near the edges by about 1 meV.", "Each mass is that of one parabolic band with as many electrons and the same conductivity or Seebeck coefficient.", "The values without an axis are for grains of all orientations side by side.", "While one sign of carrier conducts, the coefficient depends on how the relaxation time changes with energy, and not on its length. The second set of values has scattering in proportion to the density of states, which in doped crystals missed measurements by more, nearly always falling short, and sometimes had the wrong sign.", "The highest power factor is sought among the dopings of 10¹⁷ to 10²¹ per cm³ that give the coefficient the carriers' own sign, and leave the Fermi level within 0.5 eV of the gap.", "Doping only moves the Fermi level in the static crystal's bands, which is crude at 10²¹ per cm³. Phonon drag and polarons are left out, and whether the crystal can be so doped or so heated isn't calculated.", "The remaining notes are on the crystal's structure and ground state.", "The gap in r²SCAN is typically 20 to 30% too narrow, by our tests."], "caution": "Some of these results are doubtful; see the notes after them.", "structure": {"cell": {"a": 4.576, "c": 9.133}, "sites": [["Zn", "4a", 0, 0, 0], ["Ti", "4b", 0, 0, 0.5], ["N", "8d", 0.2726, 0.25, 0.125]], "relaxed_in": "r²SCAN", "starting_structure": "a calculated one from the Alexandria database"}, "values": {"net_doping_per_cm3": [1e+18, 1e+19, 1e+20, 1e+21], "seebeck_coefficient_microvolt_per_K": {"300 K": [-443, -250, -89, -21], "600 K": [-533, -336, -154, -42], "900 K": [-586, -389, -200, -63]}, "seebeck_coefficient_with_scattering_by_density_of_states_microvolt_per_K": {"300 K": [-393, -204, -61, -7], "600 K": [-484, -288, -113, -14], "900 K": [-535, -338, -152, -22]}, "seebeck_coefficient_by_axis_microvolt_per_K": {"a": {"300 K": [-443, -250, -89, -21], "600 K": [-533, -336, -154, -41], "900 K": [-586, -388, -199, -60]}, "c": {"300 K": [-442, -249, -90, -23], "600 K": [-533, -336, -155, -45], "900 K": [-587, -390, -201, -68]}}, "conductivity_over_relaxation_time_1e18_per_ohm_m_s": {"300 K": [0.041, 0.41, 4.0, 32], "600 K": [0.04, 0.4, 3.9, 32], "900 K": [0.038, 0.38, 3.8, 31]}, "conductivity_over_relaxation_time_by_axis_1e18_per_ohm_m_s": {"a": {"300 K": [0.043, 0.42, 4.1, 33], "600 K": [0.041, 0.41, 4.0, 32], "900 K": [0.04, 0.4, 3.9, 31]}, "c": {"300 K": [0.038, 0.38, 3.7, 31], "600 K": [0.037, 0.37, 3.6, 30], "900 K": [0.036, 0.36, 3.5, 30]}}, "fermi_level_above_the_conduction_band_bottom_eV": {"300 K": [-0.07, 0.0, 0.11, 0.48], "600 K": [-0.19, -0.07, 0.09, 0.47], "900 K": [-0.34, -0.15, 0.05, 0.46]}, "conductivity_mass_in_electron_masses": {"300 K": [0.69, 0.69, 0.71, 0.88], "600 K": [0.71, 0.71, 0.72, 0.89], "900 K": [0.73, 0.73, 0.75, 0.91]}, "seebeck_mass_in_electron_masses": {"300 K": [0.68, 0.68, 0.68, 0.71], "600 K": [0.68, 0.68, 0.68, 0.71], "900 K": [0.68, 0.68, 0.69, 0.71]}, "highest_power_factor_over_relaxation_time_1e10_W_per_m_K2_s": {"300 K": 3.4, "600 K": 9.3, "900 K": 16}, "doping_at_that_power_factor_per_cm3": {"300 K": 5e+19, "600 K": 1e+20, "900 K": 2e+20}, "seebeck_coefficient_at_that_power_factor_microvolt_per_K": {"300 K": -132, "600 K": -136, "900 K": -139}, "gap_of_these_bands_eV": 2.73}, "ground_state": {"method": "r²SCAN", "program": "dft", "energy_above_hull_meV_per_atom": 11, "magnetic_order": "none"}, "notes_on_the_results": {"notes": ["The bands are r²SCAN's, corrected by a fit to HSE06's own levels at 48 k-points. Near the edges the fit misses a point that is left out of it by about 7 meV, on average.", "The bands have a gap of 2.73 eV, against a gap of 1.98 eV in r²SCAN with spin–orbit coupling.", "Within 0.3 eV of their bottom, the conduction bands have minima at Γ (one valley).", "The remaining notes are on the crystal's structure and ground state.", "The crystal lies 11 meV per atom above another structure of this formula, one from the Materials Project in space group Pna2_1."], "on_the_method": {"known_error": "In our only tests with gaps over 1 eV in r²SCAN, on three oxides and TiCoSb, whose gaps reach 2.2 eV, it fell short of all 14 measured coefficients, typically by a third."}}, "run_times": {"this_property": ["r²SCAN+SOC single point with band energies, 2 runs (8 atoms, 5×5×5 k-mesh): 13 s (bands at 48 k-points) and 14 s (bands at 126 k-points) on 16 vCPUs (AMD EPYC).", "r²SCAN+SOC single point with band energies, 4 runs (8 atoms, 5×5×5 k-mesh): from 11 s (bands at 5 k-points) to 17 s (bands at 10 k-points) on 4 vCPUs (AMD EPYC), summing to 55 s.", "Gaussian-process model of a hybrid's correction to the bands, 3 runs: 1 to 2 s each on 4 vCPUs (AMD EPYC), summing to 5 s.", "HSE06+SOC single point with band energies, 2 runs (8 atoms, 75 k-points, light settings): 89 s (bands at 16 k-points) and 2.0 min (bands at 20 k-points) on 16 vCPUs (AMD EPYC).", "BoltzTraP2, band interpolation and Boltzmann transport (8 atoms, 10 bands, 144 irreducible k-points): 8 s on 4 vCPUs (AMD EPYC).", "BoltzTraP2, band interpolation and search for valleys (8 atoms, 10 bands, 144 irreducible k-points): 4 s on 4 vCPUs (AMD EPYC).", "Together these used 67 vCPU-minutes."]}}